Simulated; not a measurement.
{"formula": "InN", "space_group": "Fm-3m", "property": "effective masses", "method": {"name": "r²SCAN without spin–orbit coupling or phonons, as the bare bands' conductivity masses, averaged over each edge's carriers at 300 K", "program": "The DFT code and BoltzTraP2 26.3.1"}, "notes": ["The distance to the next band is the least at one k-point, among the states within 0.1 eV of the edge.", "The remaining notes are on the crystal's structure and ground state.", "A real form can lie above another if it is made at high pressure or temperature. DFT can also misrank two forms, as r²SCAN puts rutile above anatase, and hcp Co above bcc."], "caution": "Some of these results are doubtful; see the notes after them.", "structure": {"cell": {"a": 4.655}, "sites": [["In", "4a", 0, 0, 0], ["N", "4b", 0.5, 0.5, 0.5]], "relaxed_in": "r²SCAN", "starting_structure": "a calculated one from the Materials Project"}, "values": {"electron_mass_mₑ": 0.096, "electron_density_of_states_mass_mₑ": 0.091, "effective_density_of_conduction_states_at_300_K_per_cm3": 6.9e+17, "conduction_bottom_at": "Γ", "distance_to_the_next_conduction_band_eV": "over 5", "hole_mass_mₑ": 0.56, "hole_density_of_states_mass_mₑ": 11, "effective_density_of_valence_states_at_300_K_per_cm3": 9.5e+20, "valence_top_at": "L", "distance_to_the_next_valence_band_eV": 0.0}, "measured": ["Measured on InN (wurtzite, P63mc): electron mass 0.07 m_e (at band edge).", "Measured on InN (phase not stated): electron mass 0.07 m_e (Γ conduction band minimum)."], "ground_state": {"method": "r²SCAN", "program": "dft", "energy_above_hull_meV_per_atom": 169, "magnetic_order": "none"}, "notes_on_the_results": {"notes": ["Electrons, whose edge lies at Γ: 0.096 mₑ in all directions. Their density-of-states mass, with all bands and valleys, is 0.091 mₑ. At the edge's own wavevector, the next band lies 12.76 eV higher. Among the states within 0.1 eV of the edge, that vertical distance falls to about 12.52 eV.", "Two bands meet at the valence top.", "The gap of these bands, 0.42 eV, is well under HSE06's with spin–orbit coupling, 0.95, so a light band's mass is probably too light.", "The remaining notes are on the crystal's structure and ground state.", "The crystal lies 169 meV per atom above another structure of this formula, a measured one (COD 1010169) in space group P6_3mc.", "In r²SCAN, a gap as narrow as this crystal's is often half the real one, or less."], "on_the_method": {"known_error": "These bands' gap is far from HSE06's, which our tests don't cover, and a light band's mass can then be off by a factor of two or more."}}, "run_times": {"this_property": ["r²SCAN single point with band energies, 7 runs (2 atoms, 10×10×10 k-mesh): from 1 s (bands at 73 k-points) to 1 s (bands at 320 k-points) on 4 vCPUs (AMD EPYC), summing to 7 s.", "BoltzTraP2, band interpolation and Boltzmann transport (2 atoms, 3 bands, 745 irreducible k-points): 92 s on 4 vCPUs (AMD EPYC).", "Together these used 6.6 vCPU-minutes."]}}